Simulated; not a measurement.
{"formula": "PbBrF", "space_group": "P4/nmm", "property": "relaxed structure and ground state", "method": {"name": "r²SCAN0", "program": "dft", "in_general": "The crystal is relaxed with density functional theory in a plane-wave PAW code, using r²SCAN0, a hybrid of r²SCAN with a quarter of exact exchange, with spin. DFT starts from a learned potential's guess (PET-MAD or PET-OMat) where that lies near the starting structure, and from the starting structure too where the guess goes far. A few collinear magnetic orders are tried wherever a moment survives, and the relaxation keeps the starting symmetry unless such an order lowers it. All this is at 0 K, for perfectly ordered crystals, without zero-point energy, spin–orbit coupling, a Hubbard U or long-range dispersion forces. Here r²SCAN relaxes each crystal first and searches its magnetic orders. r²SCAN0 then relaxes it again on a coarser k-mesh, and its energy is corrected to the usual mesh by the change that r²SCAN shows between the two. In HSE06, where we tested it, that leaves an error of about 2 meV per atom in an insulator, and up to 20 in a metal. Where both functionals give a crystal no moments and a gap of over 0.15 eV, and r²SCAN shows that the coarser mesh displaces its structure, that is corrected in the same way.", "caveats": ["r²SCAN0 is meant for wide gaps. In our tests, those that it put under 5 eV were 0.8 eV too wide on average.", "Spin–orbit coupling, which is left out, may narrow this gap. In our tests on 186 insulators with lead, pooled over methods from PBE and r²SCAN to hybrids and G₀W₀, it took 0.3 eV off the gap in the median, and up to 1.4."]}, "values": {"volume_Å3_per_atom": 22.34, "density_g_per_cm3": 7.59, "formation_energy_eV_per_atom": -1.886, "band_gap_eV": 4.47, "least_direct_gap_eV": 4.47, "magnetic_order": "none"}, "structure": {"origin_choice": 2, "cell": {"a": 4.167, "c": 7.719}, "sites": [["Pb", "2c", 0.25, 0.25, 0.188], ["Br", "2c", 0.25, 0.25, 0.6545], ["F", "2a", 0.75, 0.25, 0]], "relaxed_in": "r²SCAN0", "starting_structure": "a measured one from the Crystallography Open Database", "before_relaxation": {"space_group": "P4/nmm", "origin_choice": 2, "cell": {"a": 4.18, "c": 7.59}, "sites": [["Pb", "2c", 0.25, 0.25, 0.195], ["Br", "2c", 0.25, 0.25, 0.65], ["F", "2a", 0.75, 0.25, 0]]}}, "measured": ["Measured at an unlisted temperature: a = 4.180 Å and c = 7.590 Å (Bannister, Mineralogical Magazine and Journal of the Mineralogical Society, 1935; COD 9011785). Cells that old were often given in kX units, and so may be 0.2% too short. The relaxed volume is 1.1% larger. In the measured cell, the relaxed fractional coordinates put every atom within 0.06 Å of its measured place."], "notes_on_the_results": {"notes": ["Relaxed PbBrF: space group P4/nmm, 6 atoms in the primitive cell, 22.34 Å³ per atom, 7.59 g/cm³", "Neighbours: Pb has 4 F at 2.54 Å and 5 Br (4 at 3.19 and 1 at 3.60 Å) [1 more Br at 4.12 Å]. Br has 5 Pb (4 at 3.19 and 1 at 3.60 Å). F has 4 Pb at 2.54 Å.", "The strongest bonds, judged by their lengths, form a three-dimensional network, which would be layers without the Pb–Br bonds of 3.60 Å or more.", "Formation energy: −1.886 eV per atom, from fcc Pb (space group Fm-3m), solid Br₂ (space group Cmce) and F₂ molecules.", "Magnetism: no moments.", "r²SCAN had relaxed the crystal to 22.53 Å³ per atom.", "Band gap (r²SCAN0): 4.47 eV, direct, at Z. Spin–orbit coupling, which is left out, may narrow this gap. In our tests on 186 insulators with lead, pooled over methods from PBE and r²SCAN to hybrids and G₀W₀, it took 0.3 eV off the gap in the median, and up to 1.4. On this structure r²SCAN's gap is 2.95 eV, and direct. r²SCAN0 is meant for wide gaps. In our tests, those that it put under 5 eV were 0.8 eV too wide on average."]}, "run_times": {"this_calculation": ["r²SCAN single point, 3 runs (6 atoms): from 5 s (32 k-points) to 8 s (64 k-points, spin-polarised) on 4 vCPUs (AMD EPYC), summing to 20 s.", "r²SCAN relaxation, 2 runs (6 atoms): 7 s (294 k-points, 3 steps) and 8 s (64 k-points, 6 steps) on 4 vCPUs (AMD EPYC).", "r²SCAN0 relaxation (6 atoms, 32 k-points, 4 steps): 13 s on 16 vCPUs (AMD EPYC).", "r²SCAN single point with band energies, 2 runs (6 atoms, 64 k-points): 5 s (bands at 64 k-points) and 5 s (bands at 22 k-points) on 4 vCPUs (AMD EPYC).", "r²SCAN0 single point with band energies (6 atoms, 64 k-points, bands at 3 k-points): 10 s on 16 vCPUs (AMD EPYC).", "Together these used 9.1 vCPU-minutes."]}}